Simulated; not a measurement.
{"formula": "Pd0.492Al0.508", "space_group": "Fm-3m", "property": "random alloy", "of": {"alloy": "Pd1-xAlx", "x": 0.508}, "method": {"name": "r²SCAN on a special quasirandom cell of 63 atoms, at 0 K and without the entropy of mixing", "program": "The DFT code, and icet 4.0 for the arrangement", "known_error": "In our tests on eight alloys of two metals, the mixing energy missed the measured or fitted one by 17 meV per atom on average, and by 48 in Cu–Au."}, "notes": ["The cell's spins were started in the ferromagnetic order that was found for Pd. No other start was tried, so a lower state may exist, and a real alloy's spins may be disordered. The mixing energy is taken from each end member's own lowest state, which for Al has no moments.", "The distances are means over each shared site's 12 nearest atoms.", "The formation energy is relative to fcc Al and fcc Pd (ferromagnetic in r²SCAN, unlike the real metal; the moments lower it by about 10 meV per atom).", "Our list of phases has no other structure of this formula, so none was compared."], "structure": {"cell": {"a": 3.895}, "sites": [[{"Pd": 0.492, "Al": 0.508}, "4a", 0, 0, 0]], "relaxed_in": "r²SCAN", "starting_structure": "one between the relaxed Pd and Al, both begun in the structure of Pd, which is a measured one from the Crystallography Open Database"}, "values": {"mixing_energy_meV_per_atom": -653.6, "interaction_parameter_eV_per_shared_site": -2.615, "formation_energy_eV_per_atom": -0.654, "net_spin_moment_μB_per_atom": 0.0, "density_g_per_cm3": 7.43, "volume_Å3_per_atom": 14.77, "volume_above_vegards_law_percent": -4.3, "mean_nearest_neighbour_distances_Å": {"Pd–Pd": 2.88, "Pd–Al": 2.67, "Al–Al": 2.85}}, "ground_state": {"method": "r²SCAN", "program": "dft", "energy_above_hull_meV_per_atom": 264}, "notes_on_the_results": {"notes": ["Among measured and predicted phases the hull is of PdAl (P2_13) and Pd2Al3 (P-3m1), and lies 918 meV per atom below the end members in this structure, from which the mixing energy is taken.", "The mixing energy takes the end members on the cell's own k-points, and would be −653.5 meV per atom with them on their usual meshes. In our tests on small cells of metals, the k-points left errors of up to 4 meV per atom in the mixing energy.", "The cell ended with next to no moment.", "The structure is the supercell's average, in Pd's symmetry, and the atoms lie up to 0.42 Å from its sites. A learned potential took the relaxation's first steps, and DFT finished it."]}, "run_times": {"this_property": ["r²SCAN single point, 13 runs: from 1 s (1 atom, 15×15×15 k-mesh, light settings) to 85 s (1 atom, 7,560 k-points, spin-polarised) on 4 vCPUs, summing to 3.1 min.", "r²SCAN single point (63 atoms, 120 k-points): 4.5 min on 16 vCPUs (AMD EPYC).", "r²SCAN relaxation, 7 runs (1 atom): from 1 s (13×13×13 k-mesh, 2 steps) to 19 s (24×24×24 k-mesh, spin-polarised, 4 steps) on 4 vCPUs, summing to 47 s.", "r²SCAN relaxation, 2 runs (63 atoms, 48 k-points, spin-polarised, 6 steps): 37 to 40 min each on 16 vCPUs (AMD EPYC).", "r²SCAN single point with band energies, 2 runs (1 atom): 1 s (14×14×14 k-mesh, bands at 376 k-points) and 10 s (24×24×24 k-mesh, bands at 413 k-points, spin-polarised) on 4 vCPUs.", "The learned potential PET-MAD, first guess at the structure, which DFT may not use (1 atom): 12 s on 4 vCPUs (Intel Xeon).", "The learned potential PET-OMat, relaxations of the shaken end members, with the choice of their supercell (63 atoms): 35 s on 4 vCPUs (Intel Xeon).", "icet and the learned potential PET-OMat, search for a special quasirandom structure, and its relaxation to start DFT from (63 atoms): 39 s on 4 vCPUs (Intel Xeon).", "Together these used 22 vCPU-hours.", "Its runs, timed or not, include those on its pure end members."]}}